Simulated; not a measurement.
{"formula": "WMo2Te4Se2", "space_group": "P3m1", "property": "band gap under pressure", "method": {"name": "r²SCAN+rVV10, from cells of slightly less and more volume with the shape and atoms relaxed, at 0 K", "program": "dft", "known_error": "In our tests of r²SCAN on nine mostly stiff crystals without moments, the gap's dE/d ln V was on average 1.0 eV from the measured one and its dE/dP 7 meV per GPa, though a soft crystal's error per GPa can be many times that."}, "notes": ["Its molecules, chains or layers are only weakly bound to one another, so the modulus, and any slope per GPa, is rough.", "The remaining notes are on the crystal's structure and ground state.", "With spin–orbit coupling a gap in r²SCAN+rVV10 is usually too narrow, so it needn't be nearer the real one than the gap without."], "caution": "Some of these results are doubtful; see the notes after them.", "structure": {"cell": {"a": 3.457, "c": 21.421}, "sites": [["W", "1a", 0, 0, 0], ["Mo", "1a", 0, 0, 0.348], ["Mo", "1b", "1/3", "2/3", 0.6647], ["Te", "1a", 0, 0, 0.5794], ["Te", "1a", 0, 0, 0.7499], ["Te", "1b", "1/3", "2/3", 0.0855], ["Te", "1b", "1/3", "2/3", 0.9144], ["Se", "1b", "1/3", "2/3", 0.2728], ["Se", "1b", "1/3", "2/3", 0.4232]], "relaxed_in": "r²SCAN+rVV10", "starting_structure": "a calculated one from the Alexandria database"}, "values": {"gap_slope_with_pressure_meV_per_GPa": 58.6, "gap_slope_with_log_volume_eV": -1.84, "least_direct_gap_slope_with_log_volume_eV": -1.84, "hydrostatic_bulk_modulus_GPa": 31.4}, "ground_state": {"method": "r²SCAN+rVV10", "program": "dft", "energy_above_hull_meV_per_atom": 65, "band_gap_eV": 0.25, "band_gap_with_spin_orbit_eV": 0.0, "magnetic_order": "none"}, "notes_on_the_results": {"notes": ["With 1% less and more volume (steps of 0.01 in ln V), and the shape and atoms relaxed, the pressure changes by +0.34 and −0.29 GPa, which is a bulk modulus of 31.4 GPa. Each 1% of volume changes a by 0.14% and c by 0.72%.", "The r²SCAN+rVV10 gap changes by +19 meV when squeezed and by −18 meV when stretched, so dE/d ln V is −1.84 eV and dE/dP is 58.6 meV per GPa.", "The gap stays direct, so the least direct gap has nearly the same slope.", "Its elastic constants didn't settle whether the structure is mechanically stable, and these results are for it with its symmetry kept.", "Spin–orbit coupling closes the gap in r²SCAN+rVV10, so these values, which leave it out, may be far off.", "The remaining notes are on the crystal's structure and ground state.", "Another structure of this formula, one from the Materials Project in space group P3m1 too but with its atoms arranged differently, lies 24 meV per atom below the crystal.", "In r²SCAN+rVV10, a gap as narrow as this crystal's is often half the real one, or less."]}, "run_times": {"this_property": ["r²SCAN+rVV10 relaxation in a fixed cell, 7 runs (9 atoms, 225 k-points): from 5 s (1 step) to 31 s (5 steps) on 16 vCPUs, summing to 82 s.", "r²SCAN+rVV10 single point with band energies, 3 runs (9 atoms, 144 k-points, bands at 79 k-points): 9 to 26 s each on 16 vCPUs, summing to 46 s.", "Together these used 34 vCPU-minutes."]}}